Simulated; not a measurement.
{"formula": "C16H10CuF6N2O2", "space_group": "P-1", "property": "magnetic ground state among collinear orders", "method": {"name": "r²SCAN+rVV10", "program": "dft", "known_error": "On insulators without a U in our tests, it told rightly whether a magnet has a net moment or is an antiferromagnet in 124 of 135, missed measured ordered moments by 0.4 μB on average, and gave an order to 9 of 22 that really have none. Its competing phases and elements may have used any of our builds. Put on one zero, their energies agreed within 0.13 meV per atom in nine of ten, but about one magnetic run in fifty ended in another state."}, "notes": ["The moments are spins alone, and a site's is that within a sphere whose radius is about 0.4 of its atom's shortest bond.", "A label such as N1 counts that element's sites, in the structure's order.", "Without a U, the gap in r²SCAN+rVV10 of a compound with moments on an open d shell can be several times too narrow."], "caution": "Some of these results are doubtful; see the notes after them.", "values": {"magnetic_order": "ferromagnetic", "kind_of_order_is_decided_in_this_method": false, "net_moment_μB_per_formula_unit": 1.0, "magnetisation_T": 0.032, "site_moments_μB": {"N1": 0.05, "N2": 0.06, "Cu": 0.64, "O1": 0.06, "O2": 0.07}, "list_of_orders": [{"order": "spins opposed in none of the Cu–Cu pairs at 3.42 Å, none at 5.73 Å, all at 8.44 Å and all at 9.29 Å", "energy_meV_per_magnetic_atom": 0.0}, {"order": "spins opposed in none of the Cu–Cu pairs at 3.42 Å, none at 5.73 Å, none at 8.44 Å and all at 9.29 Å", "energy_meV_per_magnetic_atom": 0.0}, {"order": "spins opposed in none of the Cu–Cu pairs at 3.42 Å, none at 5.73 Å, all at 8.44 Å and none at 9.29 Å", "energy_meV_per_magnetic_atom": 0.0}, {"order": "parallel spins", "energy_meV_per_magnetic_atom": 0}, {"order": "spins opposed in all of the Cu–Cu pairs at 3.42 Å, none at 5.73 Å, none at 8.44 Å and none at 9.29 Å", "energy_meV_per_magnetic_atom": 0.1}]}, "structure": {"cell": {"a": 7.983, "b": 9.527, "c": 10.819, "alpha": 87.24, "beta": 72.48, "gamma": 69.66}, "sites": [["N", "2i", 0.0992, 0.114, 0.2671], ["N", "2i", 0.3499, 0.8715, 0.5196], ["H", "2i", 0.0594, 0.1074, 0.9665], ["H", "2i", 0.0457, 0.7121, 0.5936], ["H", "2i", 0.1794, 0.6421, 0.9521], ["H", "2i", 0.2243, 0.5445, 0.728], ["H", "2i", 0.2624, 0.138, 0.7482], ["H", "2i", 0.297, 0.894, -0.0126], ["H", "2i", 0.3126, 0.3547, 0.2911], ["H", "2i", 0.3436, 0.4756, 0.4802], ["H", "2i", 0.4429, 0.6808, 0.401], ["H", "2i", 0.4868, 0.9117, 0.7768], ["Cu", "2i", 0.2145, 0.9879, 0.3961], ["C", "2i", 0.0301, 0.6748, 0.3133], ["C", "2i", 0.03, 0.1508, 0.0644], ["C", "2i", 0.0263, 0.7474, 0.6919], ["C", "2i", 0.0883, 0.1665, 0.6297], ["C", "2i", 0.1011, 0.7094, 0.8908], ["C", "2i", 0.1342, 0.0633, 0.1427], ["C", "2i", 0.1273, 0.6554, 0.7666], ["C", "2i", 0.2349, 0.0871, 0.6728], ["C", "2i", 0.2807, 0.925, 0.0863], ["C", "2i", 0.356, 0.9366, 0.6265], ["C", "2i", 0.406, 0.8371, 0.1447], ["C", "2i", 0.4087, 0.2922, 0.3431], ["C", "2i", 0.4254, 0.3596, 0.4479], ["C", "2i", 0.4547, 0.7264, 0.4863], ["C", "2i", 0.4365, 0.3021, 0.9301], ["C", "2i", 0.4812, 0.8556, 0.6942], ["O", "2i", 0.0338, 0.1267, 0.5396], ["O", "2i", 0.4114, 0.8529, 0.2606], ["F", "2i", 0.0228, 0.427, 0.6077], ["F", "2i", -0.0201, 0.3538, 0.8038], ["F", "2i", 0.2115, 0.6443, 0.3025], ["F", "2i", 0.2748, 0.3185, 0.9068], ["F", "2i", 0.4739, 0.4283, 0.8937], ["F", "2i", 0.4044, 0.2997, 0.0594]], "relaxed_in": "r²SCAN+rVV10", "starting_structure": "a measured one from the Crystallography Open Database"}, "ground_state": {"method": "r²SCAN+rVV10", "program": "dft", "energy_above_hull_meV_per_atom": 305}, "notes_on_the_results": {"notes": ["By their coarse meshes of k-points, the list's energies can be several meV off.", "The lowest orders that were compared lie within 1 meV per magnetic atom of each other, so in this method the crystal would order only below about 10 K, if at all, unless other pairs of spins couple more strongly.", "The crystal's relaxation moved far from the starting structure.", "Its volume ends 9% smaller than in the measured structure from which it began. The calculation leaves out thermal and zero-point expansion.", "The magnetic order is undecided, since the lowest states are too close to rank with confidence. One of them has opposed spins and no net moment, and the values are for another.", "This is the lowest state found from 17 collinear starts. The list's distances and energies, per Cu, are from rougher runs with fewer k-points, on the structure relaxed from parallel spins. With the full k-points, and relaxed only where that promised a gain, the best other state lies within 0.1 meV per Cu of it. The list leaves out further states, from +0.1 up."]}}